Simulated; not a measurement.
{"formula": "ScIrAu2", "space_group": "P4/mmm", "property": "plasma frequency and Fermi velocity", "method": {"name": "r²SCAN", "program": "The DFT code and BoltzTraP2 26.3.1", "known_error": "In our tests on 28 metals, its plasma frequencies missed the measured ones by 13% in the median and were mostly too high, most of all in the magnets Fe and FeSn, at 1.7 and 2.6 times the measured."}, "notes": ["BoltzTraP2 interpolated the bands from 700 irreducible k-points. The sums over the Fermi surface are at 300 K, without spin–orbit coupling. The plasma frequency is Drude's, unscreened. All electrons are taken to have one mean free path λ, which isn't calculated. Correlations that make electrons heavier are left out."], "values": {"plasma_frequency_eV": 3.06, "rms_fermi_velocity_1e5_m_per_s": 6.17, "resistivity_times_mean_free_path_1e-16_ohm_m2": 35.0, "lowest_plasma_frequency_eV": 2.64, "highest_plasma_frequency_eV": 3.24, "resistivity_times_mean_free_path_along_best_axis_1e-16_ohm_m2": 29.5, "resistivity_times_mean_free_path_along_worst_axis_1e-16_ohm_m2": 55.9}, "structure": {"cell": {"a": 3.974, "c": 4.205}, "sites": [["Sc", "1a", 0, 0, 0], ["Ir", "1c", 0.5, 0.5, 0], ["Au", "2e", 0, 0.5, 0.5]], "relaxed_in": "r²SCAN", "starting_structure": "a calculated one from the Alexandria database"}, "ground_state": {"method": "r²SCAN", "program": "dft", "energy_above_hull_meV_per_atom": 77, "magnetic_order": "none"}, "notes_on_the_results": {"notes": ["The plasma frequency is 3.24 eV in the ab plane and 2.64 along c, with a root mean square of 3.06. On their own k-mesh, these sums have 0.16 states per eV and atom at the Fermi level.", "The resistivity times λ is 29.5 × 10⁻¹⁶ Ω m² in the ab plane and 55.9 along c, with a harmonic mean of 35.0."]}, "run_times": {"this_property": ["r²SCAN single point with band energies, 5 runs (4 atoms, 640 k-points): from 8 s (bands at 120 k-points) to 14 s (bands at 700 k-points) on 4 vCPUs (AMD EPYC), summing to 56 s.", "BoltzTraP2, band interpolation and Boltzmann transport, 3 runs (4 atoms, 5 bands): from 9 s (120 irreducible k-points) to 10 s (700 irreducible k-points) on 4 vCPUs (Intel Xeon), summing to 28 s.", "Together these used 5.6 vCPU-minutes."]}}